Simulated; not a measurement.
{"formula": "RbCaBr2F", "space_group": "P4/mmm", "property": "refractive index and optical absorption", "method": {"name": "r²SCAN+rVV10 by independent particles, moved to HSE06's gap, without excitons, local fields, phonons or spin–orbit coupling", "program": "dft", "known_error": "In our tests on 54 crystals with direct gaps over 1.2 eV, it missed the refractive index measured below the gap by 3% on average, while Abbe numbers were about a quarter too high, and absorption near the edge was often only half the measured."}, "notes": ["The onsets rest on HSE06's gap, which is too narrow in such halides, and leave out excitons, which lower a real edge and so take back part of that error. In our tests on five, that gap lay from 1.5 eV under the measured edge of absorption to 0.3 above it.", "The remaining notes are on the crystal's structure and ground state.", "The gap of a halide in r²SCAN+rVV10 is typically 25 to 35% too narrow, by our tests."], "structure": {"cell": {"a": 5.777, "c": 4.317}, "sites": [["Rb", "1a", 0, 0, 0], ["Ca", "1d", 0.5, 0.5, 0.5], ["Br", "2e", 0, 0.5, 0.5], ["F", "1c", 0.5, 0.5, 0]], "relaxed_in": "r²SCAN+rVV10", "starting_structure": "a calculated one from the Alexandria database"}, "values": {"refractive_index_at_long_wavelengths": 1.65, "electronic_permittivity": 2.74, "refractive_index_at_589_nm": 1.68, "refractive_index_at_589_nm_by_polarisation": {"across c": 1.7, "along c": 1.64}, "birefringence_at_long_wavelengths": 0.053, "birefringence_at_589_nm": 0.059, "abbe_number": 41, "onset_of_direct_absorption_at_1_per_μm_eV": 6.13, "onset_above_band_gap_eV": 0.28, "onset_of_direct_absorption_at_10_per_μm_eV": 6.6, "direct_absorption_at_589_nm_per_μm": 0, "efficiency_of_an_ideal_solar_cell_0.5_μm_thick_by_direct_absorption_percent": 0.0}, "ground_state": {"method": "r²SCAN+rVV10", "program": "dft", "energy_above_hull_meV_per_atom": 73, "magnetic_order": "none"}, "notes_on_the_results": {"notes": ["Every transition is moved up by 0.60 eV, which makes the least direct gap 5.86 eV, as in HSE06. That is also its band gap, to within 0.02 eV.", "The transition across r²SCAN+rVV10's least direct gap, at Γ, is forbidden or nearly so: its Kane energy 2|p|²/m is under 0.01 eV. The first transition at that point whose mean Kane energy is 1 eV or more lies 0.18 eV higher.", "The polarisations' onsets lie close together: their spread, from where one reaches 1 per μm to where all do, is 0.08 eV.", "Up to 13 eV, the mean ε₂, smoothed by 0.1 eV, has peaks of 5.3 at 8.8 eV and 3.2 at 10.9 eV."]}, "run_times": {"this_property": ["HSE06 single point with band energies (5 atoms, 54 k-points, bands at 3 k-points): 8 s on 16 vCPUs (Intel Xeon).", "r²SCAN+rVV10 single point with independent-particle optics (5 atoms, 175 k-points, 52 bands, k·p interpolation between the k-points): 32 s on 4 vCPUs (Intel Xeon).", "r²SCAN+rVV10 single point with independent-particle optics (5 atoms, 175 k-points, 1 k-point for the optics, 20 empty bands): 9 s on 4 vCPUs (Intel Xeon).", "Together these used 4.9 vCPU-minutes."]}}